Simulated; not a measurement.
{"formula": "PuVF6", "space_group": "C2/m", "property": "electric field gradients and quadrupole couplings", "method": {"name": "r²SCAN+U (U = 1 eV on Pu and 1 eV on V)", "program": "dft", "known_error": "In our tests on 74 crystals, none a known magnet or with a U, 83 quadrupole couplings lay typically 10% from the measured ones, but small ones can be far off, and in four salts with nearly degenerate d orbitals Fe's Mössbauer splittings were mostly 1.6 to 3 times too large."}, "notes": ["The gradients are for atoms at rest. Vzz is the tensor's principal value of largest size. A coupling is the size of eQVzz/h, for the isotope's tabulated quadrupole moment Q (Stone, IAEA, INDC(NDS)-0833, 2021). A site's number counts its element's sites in the structure's order.", "Spin–orbit coupling is left out, which can move the gradients at and beside Pu. In our tests it moved some heavy elements' by next to nothing, and Bi's in Bi₂Se₃ by over half.", "The gradients are those of the magnetic state, whose order, uneven filling of the orbitals or slight distortion can give a site a gradient or an asymmetry that the structure's symmetry forbids. Where it makes a site's atoms differ, the largest is given. An NQR line leaves out the hyperfine field of that order, which would split it.", "The remaining notes are on the crystal's structure and ground state.", "In our tests on five chlorides and bromides, the gap in r²SCAN with a U was up to 1.5 eV too narrow. We have tested no fluoride, whose gap may be several eV too narrow.", "With spin–orbit coupling a gap in r²SCAN+U is usually too narrow, so it needn't be nearer the real one than the gap without.", "r²SCAN+U can choose the wrong magnetic order, or give one to a crystal that really has none.", "With a U, an order of the d orbitals can distort a crystal far more than it really does."], "caution": "The crystal's structure or ground state is in some doubt; see the notes after the results.", "values": {"sites": {"Pu": {"Vzz_1e21_V_per_m2": null}, "V": {"Vzz_1e21_V_per_m2": 8.19, "asymmetry": 0.18, "Vzz_axis": "at 56° to its shortest bond (to F)", "isotope": "51V", "quadrupole_coupling_size_MHz": 10.3, "highest_NQR_line_MHz": 2.2}, "F1": {"Vzz_1e21_V_per_m2": 6.91, "asymmetry": 0.37}, "F2": {"Vzz_1e21_V_per_m2": 7.71, "asymmetry": 0.24}}}, "structure": {"cell": {"a": 10.012, "b": 6.002, "c": 5.741, "beta": 124.77}, "sites": [["Pu", "2a", 0, 0, 0], ["V", "2d", 0, 0.5, 0.5], ["F", "4i", 0.2742, 0, 0.3704], ["F", "8j", 0.0476, 0.27, 0.7764]], "relaxed_in": "r²SCAN+U (U = 1 eV on Pu and 1 eV on V)", "starting_structure": "a calculated one from the Alexandria database"}, "ground_state": {"method": "r²SCAN+U", "program": "dft", "energy_above_hull_meV_per_atom": 94, "magnetic_order": "ferromagnetic"}, "notes_on_the_results": {"notes": ["In 10²¹ V/m², Vzz comes out as +7.96 (asymmetry 0.53) at Pu. That isn't given as a value, since the f shell may be partly filled, and this calculation can't be relied on for which of its orbitals are filled.", "By Löwdin's projections, V's d orbitals hold 3.04 electrons, and dxy + dx²−y² − (dxz + dyz)/2 − dz² is +0.53, with z along the axis of Vzz. These counts move charge from anions to cations, so they compare only between sites with like neighbours, and to about 0.03 electron. A positive imbalance makes Vzz more positive, but uneven p orbitals, which aren't counted, often outweigh it.", "The remaining notes are on the crystal's structure and ground state.", "The crystal's relaxation moved far from the starting structure.", "The crystal's relaxation began in space group Fm-3m with 8 atoms in the primitive cell, and didn't keep that symmetry.", "The ground state's moments on plutonium are the spins alone, without the orbital moments that spin–orbit coupling brings. The real moments on plutonium, and their order, may be quite different, or they may vanish.", "The electrons with a U may settle in several states, and this is the lowest that a search found in this cell."]}, "run_times": {"this_property": ["r²SCAN+U single point with electric field gradients (8 atoms, 384 k-points, spin-polarised): 35 s on 16 vCPUs (Intel Xeon).", "r²SCAN+U single point (8 atoms, 384 k-points, spin-polarised): 27 s on 16 vCPUs (Intel Xeon).", "Together these used 17 vCPU-minutes."]}}